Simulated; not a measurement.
{"formula": "La3Os2O10", "space_group": "C2/m", "property": "surface energy and band edges", "of": {"face": "(1 1 0)", "terminations": ["O, with O at 0.17 Å and La at 0.84 Å beneath it as cut", "La, with O at 0.52 Å and O at 0.63 Å beneath it as cut"]}, "method": {"name": "r²SCAN on a slab, with HSE06 for the band edges that are marked so", "program": "dft", "known_error": "We haven't tested such a face's values against measurement."}, "notes": ["The slab was started in the crystal's magnetic order, and no other was tried at the face.", "The surface stress is rough: in our test on one face of a metal, it went from 0.8 to 1.9 N/m with the mesh and the thickness.", "The moments are sizes, for each element's outermost atoms, however deep those lie. Each is within a sphere whose radius is about 0.4 of its atom's shortest bond, so a change in that bond at the face changes the value by that alone.", "The cut breaks 21.5 La–O (2.42 to 2.72 Å) bonds per nm², besides 5.4 La–O (3.23 to 3.24 Å) contacts, for the two new faces together.", "The slab's two sides differ, so its energy and stress are their means, and any pair of numbers is in the order of the terminations.", "The slab's atoms weren't shaken in DFT, so any distortion that orders the orbitals at the face may have been missed. In our tests with a U on six faces whose ions have a choice of orbitals, shaking lowered two surface energies, by 12 and 23%.", "The slab is bare and stoichiometric. A learned potential (PET-OMat) chose its cut and starting positions, from which r²SCAN relaxed it, with its middle held. A reconstruction may have been missed.", "The values leave out spin–orbit coupling.", "The remaining notes are on the crystal's structure and ground state.", "The magnetic orders were compared without spin–orbit coupling, which is strong on Os, and can change which is lowest.", "r²SCAN can choose the wrong magnetic order, or give one to a crystal that really has none."], "caution": "Some of these results are doubtful; see the notes after them.", "values": {"mean_surface_energy_J_per_m2": 1.22, "ionisation_energy_eV": null, "electron_affinity_eV": null, "mean_tensile_surface_stress_averaged_over_directions_N_per_m": 0.0, "outer_atoms_move_out_from_slab_middle_A": [{"O": -0.04}, {"La": -0.45}], "moment_within_spheres_of_topmost_atoms_μB": [{"Os": 0.13}, {"Os": 0.83}], "their_moment_within_spheres_in_the_crystal_μB": [{"Os": 0.27}, {"Os": 0.67}]}, "structure": {"cell": {"a": 7.908, "b": 7.972, "c": 6.967, "beta": 115.77}, "sites": [["La", "2a", 0, 0, 0], ["La", "4h", 0, 0.2576, 0.5], ["Os", "4i", 0.3674, 0, 0.8232], ["O", "4i", 0.0974, 0, 0.7174], ["O", "4i", 0.3255, 0, 0.5258], ["O", "4i", 0.3587, 0, 0.1033], ["O", "8j", 0.1383, 0.263, 0.2113]], "relaxed_in": "r²SCAN", "starting_structure": "a measured one from the Crystallography Open Database", "slab": {"atoms": 60, "thickness_A": 21.2, "surface_cell": {"a": 5.62, "b": 6.97, "gamma": 107.8}}}, "ground_state": {"method": "r²SCAN", "program": "dft", "energy_above_hull_meV_per_atom": 0, "magnetic_order": "antiferromagnetic"}, "notes_on_the_results": {"notes": ["Once relaxed, the slab seems to have an electric field inside, which tilts its levels from one face to the other. So its levels are unreliable, and aren't given as values.", "The slab has no gap. That may be because its faces have states of their own or charge passes between them, but also because its d or f electrons have filled other orbitals than in the crystal, so all its values are doubtful.", "Another cut of this face gives 1.13 J/m², as the mean of its two sides.", "The remaining notes are on the crystal's structure and ground state.", "In its magnetic order, a distortion shifts atoms by up to 0.03 Å, which is averaged out in the structure that is given.", "Without a U, the gap in r²SCAN of a compound with moments on an open d shell can be several times too narrow."]}, "run_times": {"this_property": ["The learned potential PET-OMat, first guess at the structure, which DFT may not use (30 atoms): 15 s on 4 vCPUs (AMD EPYC).", "The learned potential PET-OMat, screening and relaxations of candidate slabs, 4 runs: from 2.1 min (at most 96 atoms, 1 face) to 8.5 min (at most 96 atoms, 8 faces) on 16 vCPUs (AMD EPYC), summing to 21 min.", "r²SCAN single point, 28 runs (spin-polarised): from 26 s (30 atoms, 12 k-points, cell with vacuum) to 15 min (90 atoms, 30 k-points, cell with vacuum) on 16 vCPUs (AMD EPYC), summing to 2.4 h.", "r²SCAN single point, 7 runs (spin-polarised): from 4.9 min (60 atoms, 350 k-points) to 25 min (150 atoms, 30 k-points, cell with vacuum) on 32 vCPUs (AMD EPYC), summing to 1.7 h.", "r²SCAN relaxation in a fixed cell, 12 runs (spin-polarised, cell with vacuum): from 73 s (30 atoms, 16 k-points, 7 steps) to 27 min (150 atoms, 6 k-points, 15 steps) on 16 vCPUs (AMD EPYC), summing to 1.8 h.", "r²SCAN relaxation in a fixed cell, 3 runs (spin-polarised, cell with vacuum): from 7.7 min (120 atoms, 21 k-points, 7 steps) to 20 min (150 atoms, 16 k-points, 11 steps) on 32 vCPUs (AMD EPYC), summing to 46 min.", "r²SCAN single point with band energies, 3 runs (spin-polarised, cell with vacuum): from 12 min (120 atoms, 50 k-points, bands at 22 k-points) to 23 min (150 atoms, 30 k-points, bands at 14 k-points) on 32 vCPUs (AMD EPYC), summing to 56 min.", "r²SCAN single point with band energies, 2 runs (30 atoms, bands at 1 k-point, spin-polarised): 15 s (18 k-points) and 33 s (60 k-points) on 16 vCPUs (AMD EPYC).", "HSE06 single point with band energies (30 atoms, 18 k-points, bands at 5 k-points, spin-polarised): 93 s on 16 vCPUs (AMD EPYC).", "HSE06 single point, 5 runs (spin-polarised, cell with vacuum): from 3.7 min (30 atoms, 12 k-points) to 20 min (90 atoms, 4 k-points) on 16 vCPUs (AMD EPYC), summing to 59 min.", "Together these used 198 vCPU-hours.", "These runs were for 6 cuts of its faces together."]}}